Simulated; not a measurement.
{"formula": "BeO", "space_group": "Pm-3n", "property": "electric field gradients and quadrupole couplings", "method": {"name": "r²SCAN", "program": "dft", "known_error": "In our tests on 74 crystals, 83 quadrupole couplings of various elements lay typically 10% from the measured ones, and within 25% four times in five, though small ones can be far off."}, "notes": ["The gradients are for atoms at rest. Vzz is the tensor's principal value of largest size. A coupling is the size of eQVzz/h, for the isotope's tabulated quadrupole moment Q (Stone, IAEA, INDC(NDS)-0833, 2021).", "The remaining notes are on the crystal's structure and ground state.", "The gap in r²SCAN is typically 20 to 30% too narrow, by our tests."], "caution": "The crystal's structure or ground state is in some doubt; see the notes after the results.", "structure": {"cell": {"a": 4.642}, "sites": [["Be", "6c", 0.25, 0, 0.5], ["O", "6d", 0.25, 0.5, 0]], "relaxed_in": "r²SCAN", "starting_structure": "a calculated one from the Alexandria database"}, "values": {"sites": {"Be": {"Vzz_1e21_V_per_m2": -0.26, "asymmetry": 0.0, "isotope": "9Be", "quadrupole_coupling_size_MHz": 0.339, "highest_NQR_line_MHz": 0.169}, "O": {"Vzz_1e21_V_per_m2": -1.98, "asymmetry": 0.0, "Vzz_axis": "along ⟨100⟩", "isotope": "17O", "quadrupole_coupling_size_MHz": 1.23, "highest_NQR_line_MHz": 0.368}}}, "measured": ["Measured on BeO (P63mc): quadrupole coupling 0.0394 MHz (for Be, for ⁹Be, by nuclear magnetic resonance, on a single crystal)."], "ground_state": {"method": "r²SCAN", "program": "dft", "energy_above_hull_meV_per_atom": 114, "magnetic_order": "none"}, "notes_on_the_results": {"notes": ["Among the atoms of O, Vzz lies along 3 different directions.", "By Löwdin's projections, O's p orbital along the axis of Vzz holds 1.68 electrons, and the two across it 1.68 each on average. These counts move charge from anions to cations, so they compare only between sites with like neighbours, and to about 0.03 electron. In our tests an imbalance of under 0.2 electron followed the gradient poorly.", "The remaining notes are on the crystal's structure and ground state.", "The crystal lies 114 meV per atom above another structure of this formula, a measured one (COD 9008861) in space group P6_3mc."]}, "run_times": {"this_property": ["r²SCAN single point with electric field gradients (12 atoms, 500 k-points): 3 s on 4 vCPUs (AMD EPYC).", "r²SCAN single point (12 atoms, 500 k-points): 4 s on 4 vCPUs (AMD EPYC).", "Together these used 28 vCPU-seconds."]}}